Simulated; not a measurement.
{"formula": "PbNiCo3O8", "space_group": "C2/m", "property": "relaxed structure and formation energy", "method": {"name": "r²SCAN+U (U = 2.4 eV on Ni and 2.3 eV on Co)", "program": "dft", "known_error": "On oxides and halides with a U in our tests, it missed measured formation enthalpies by 0.03 eV per atom and volumes by 1% on average. Its competing phases and elements may have used any of our builds. Put on one zero, their energies agreed within 0.13 meV per atom in nine of ten, but about one magnetic run in fifty ended in another state."}, "notes": ["A learned potential took the relaxation's first steps, and DFT finished it. No distortion of lower symmetry was looked for, except any that an order of spins or orbitals brings, so the crystal may be unstable against one.", "The values with spin–orbit coupling rest on a further run, with no atom moved and the spins started along c. All the others leave it out. In our tests on four compounds of Pb, formation energies lay 0.12 eV per atom below measured enthalpies on average without the coupling, and 0.03 below with it.", "The hull is built from a list of measured and predicted phases of these elements, in the same method. Most of those were relaxed by a learned potential and then loosely by DFT, which in a few left the potential's cell as it was.", "The energies of the metals with a U, and of O₂, F₂ and Cl₂, each have a shift that is fitted to measured formation enthalpies.", "A label such as Co1 counts that element's sites, in the structure's order.", "The formation energy is relative to fcc Pb, Ni's fitted energy, Co's fitted energy and O₂'s fitted energy.", "Our list of phases has no other structure of this formula, so none was compared.", "Its gap is called direct or indirect in the zone of the magnetic cell, which is 4 times as large as the crystal's primitive cell and folds its bands.", "In our tests on oxides, the gap in r²SCAN with a U missed measured ones by 0.5 eV on average, and was about as often too wide as too narrow.", "r²SCAN+U can choose the wrong magnetic order, or give one to a crystal that really has none.", "With a U, an order of the d orbitals can distort a crystal far more than it really does."], "caution": "Some of these results are doubtful; see the notes after them.", "structure": {"cell": {"a": 9.795, "b": 5.735, "c": 6.265, "beta": 122.1}, "sites": [["Pb", "2a", 0, 0, 0], ["Ni", "2d", 0, 0.5, 0.5], ["Co", "2c", 0, 0, 0.5], ["Co", "4f", 0.25, 0.25, 0.5], ["O", "4i", 0.2228, 0, 0.6756], ["O", "4i", 0.2568, 0, 0.3063], ["O", "8j", 0.0211, 0.2343, 0.3062]], "relaxed_in": "r²SCAN+U (U = 2.4 eV on Ni and 2.3 eV on Co)", "before_relaxation": {"source": "a calculated one, made by putting other elements into a structure from the Materials Project or the Crystallography Open Database and relaxing it with the learned potential PET-OMat", "space_group": "R-3m", "cell": {"a": 5.742, "c": 16.365}, "sites": [["Pb", "3a", 0, 0, 0], ["Ni", "3b", 0, 0, 0.5], ["Co", "9d", 0.5, 0, 0.5], ["O", "6c", 0, 0, 0.2238], ["O", "18h", 0.1575, 0.8425, 0.1045]]}}, "values": {"formation_energy_eV_per_atom": -1.069, "energy_above_hull_meV_per_atom": 78, "band_gap_eV": 0.57, "gap_is_direct": true, "least_direct_gap_eV": 0.57, "density_g_per_cm3": 6.36, "volume_Å3_per_atom": 11.47, "magnetic_order": "antiferromagnetic", "kind_of_order_is_decided_in_this_method": true, "net_moment_μB_per_formula_unit": 0.0, "formation_energy_with_spin_orbit_eV_per_atom": -1.048, "band_gap_with_spin_orbit_eV": 0.58, "dimensions_of_bonding": 3, "is_polar": false, "nearest_neighbours_Å": {"Co–O": 1.85, "Ni–O": 2.02, "Pb–O": 2.21}, "neighbours": {"Pb": "6 O (2 at 2.21 and 4 at 2.26 Å)", "Ni": "6 O (2 at 2.02 and 4 at 2.03 Å) [NiO₆ octahedron, angles 82 to 98°]", "Co1": "6 O (2 at 1.85 and 4 at 1.89 Å) [CoO₆ octahedron, angles 83 to 97°]", "Co2": "6 O (4 at 1.90 and 2 at 1.91 Å) [CoO₆ octahedron, angles 82 to 98°]", "O1": "3 Co (1 at 1.85 and 2 at 1.91 Å)", "O2 and O3": "2 Co at 1.89 to 1.90 Å, 1 Ni at 2.02 to 2.03 Å and 1 Pb at 2.21 to 2.26 Å"}, "shortest_distances_of_other_pairs_Å": {"Ni–Co": 2.84, "Co–Co": 2.84, "Pb–Co": 3.12}, "lowest_mixture_of_other_formulas": [{"formula": "Co3O4", "space_group": "Fd-3m", "share_of_atoms": 0.538, "formation_energy_eV_per_atom": -1.309, "structure_is_from": "the Materials Project"}, {"formula": "PbNiO3", "space_group": "R3c", "share_of_atoms": 0.385, "formation_energy_eV_per_atom": -1.15, "structure_is_from": "the Materials Project"}, {"formula": "O2", "share_of_atoms": 0.077}], "energy_above_that_mixture_meV_per_atom": 78}, "notes_on_the_results": {"notes": ["The crystal's relaxation began in space group R-3m with 13 atoms in the primitive cell, and didn't keep that symmetry.", "Through its 6 O, Pb shares edges with 6 Co, and corners with 6 Ni. Through its 6 O, Ni shares edges with 6 Co, and corners with 6 Pb. Through its 6 O, each Co shares edges with 2 Pb, 2 Ni and 4 Co.", "Occupations of the d shells' natural orbitals, out of 1 for each spin, with U = 2.3 eV on Co and 2.4 eV on Ni: Ni, majority 1.00 × 3, 0.98, 0.97 and minority 1.00, 0.99 × 2, 0.16 × 2; Co1, majority 1.00 × 2, 0.99, 0.55, 0.52 and minority 0.99, 0.98, 0.47, 0.38, 0.23; Co2, 0.99, 0.98, 0.97, 0.36, 0.34 in both spins.", "The electrons with a U may settle in several states, and this is the lowest that a search found in this cell. The orbitals with a U have less symmetry than the starting structure, and the atoms were free to follow.", "Spin–orbit coupling changes the gap by at most a third, and on average narrows the direct gaps by under a third of the least one, so the bands are taken not to be inverted by it. Its band edges weren't searched for again with spin–orbit coupling, so its gap with that may be too wide."]}, "run_times": {"relaxation_and_ground_state": ["r²SCAN+U single point, 14 runs (13 atoms): from 12 s (5×5×5 k-mesh, spin-polarised, light settings) to 61 s (4×4×4 k-mesh, spin-polarised) on 4 vCPUs, summing to 6.8 min.", "r²SCAN+U single point, 21 runs (spin-polarised): from 10 s (13 atoms, 288 k-points) to 3.3 min (52 atoms, 72 k-points) on 16 vCPUs, summing to 12 min.", "r²SCAN+U search for the lowest filling of the orbitals, 4 runs (spin-polarised, light settings): from 1.9 min (52 atoms, 4 k-points) to 12 min (13 atoms, 16 k-points) on 4 vCPUs, summing to 22 min.", "r²SCAN+U relaxation, 6 runs: from 14 s (13 atoms, 5×5×5 k-mesh, 8 steps) to 4.1 min (52 atoms, 32 k-points, spin-polarised, 6 steps) on 16 vCPUs, summing to 6.3 min.", "r²SCAN+U single point with band energies, 4 runs (52 atoms, spin-polarised): from 66 s (72 k-points, bands at 15 k-points) to 3.4 min (72 k-points, bands at 154 k-points) on 16 vCPUs, summing to 7.3 min.", "r²SCAN+U+SOC single point with band energies (52 atoms, 3×3×3 k-mesh, bands at 14 k-points): 3.1 min on 16 vCPUs (AMD EPYC).", "Together these used 9.6 vCPU-hours."]}}